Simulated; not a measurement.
{"fragment": "CH2C(O)CHC(CH)O", "formula": "C5H4O2", "face": "Co(0001)", "about": "Part of a network of reactions for the thermal atomic layer deposition of Co on itself. The slab was cut from the crystal at rev-vdW-DF2's lattice (a = 2.478, c = 4.003 Å), and is 6.0 Å thick, with its lowest 50% of atoms held. It's a magnet in rev-vdW-DF2, with up to 1.7 μB on an atom, and the learned potentials that proposed its structures take no spin. In rev-vdW-DF2's tests of this slab with Cl, CO and an adatom, a finer k-mesh than the energies' moved an energy of adsorption by up to 0.02 eV (1.2%), a wider cell (where the site was the same) by 0.01 eV (0.7%), and more held layers by 0.02 eV (0.9%), where the percentages are of those energies' mean size. r²SCAN+rVV10 makes the clean slab a stronger magnet than rev-vdW-DF2 does (1.80 μB an atom against 1.67), and can stand apart on it: counted from CH₄ and H₂, it puts a C atom 0.67 eV higher, against at most 0.13 on the pure metals without spin.", "method": "Plane-wave PAW DFT. rev-vdW-DF2 made the structures and vibrations, from starts that learned potentials proposed, and r²SCAN+rVV10, optB88-vdW and RPBE are single points on those structures. optB88-vdW is close kin to rev-vdW-DF2, so their agreement shows little, and RPBE has no dispersion, so it binds large fragments too weakly. A star marks what is adsorbed. Each fragment is alone in its cell on a clean face, where a film that grows is crowded and rough. Energies are electronic, with no zero-point energy unless they say so. The slab is Co64, with its lowest 32 atoms held, in a cell of 0.85 nm² by 22.5 Å, with a dipole correction. Its k-mesh is 2×2 shifted for structures and 3×3 shifted for energies, which are extrapolated from a Gaussian smearing of 0.2 eV. Each energy had a search for lower electronic states. rev-vdW-DF2's also tested for a magnet, and the other methods have spin only where it found one. Free molecules and solids were relaxed in rev-vdW-DF2 too, in cells and meshes of their own, and each method has one cutoff for them and the slab. Atoms count as bonded within 1.22 times the sum of their covalent radii plus 0.1 Å, and hollows of different stacking aren't told apart. Wavenumbers are with the slab held still, so by the reduced mass the stretch of a bond to one of its atoms is too low, by up to about half where that atom is much the lighter.", "search": "The learned potential PET-MAD relaxed 112 starts, which were made by docking it at random sites. It then tried 96 changes to the lowest. Another learned potential relaxed 144 more starts. DFT relaxed 5 of the proposed structures.", "known_errors": ["Against 9 binding energies of H, O and small molecules on Ru, Rh and Ir, derived from measurements, the mean absolute error was 0.33 eV (29% of the mean size) in rev-vdW-DF2, 0.49 (43%) in r²SCAN+rVV10, 0.33 (29%) in optB88-vdW and 0.29 (25%) in RPBE. In rev-vdW-DF2, all of them were too strong. RPBE's error is mostly that of NH₃ and two alkanes, which it binds too weakly or not at all. In rev-vdW-DF2, 7 differences between them of over 0.2 eV (0.61 on average) were 25% off, and 100% had the right sign. So rev-vdW-DF2 missed our pass mark (0.2 eV and 25%, with differences under 50% off and 85% right in sign). Trends between faces are barely tested. No measured case had a halogen, a precursor or a large ligand, or was on Mo or a compound.", "A random 75 early fragments were searched again, about three times as hard and from another seed. In rev-vdW-DF2 that found a state over 0.1 eV lower (3% of a mean formation energy) in 6 of them, by at most 0.8 eV. The larger ones among them had had about 50 to 65 starts on PET-MAD, where later ones have 112."], "first_starts_that_became_something_else_on_PET-MAD": {"CH2C(O)CHCCH* + O*": 3, "CH2C(O)CHCHCO*": 3, "cyclo[C(O)CH(C(CH2)(O))CH]*": 2, "CHC(O)CHC(CH)O* + H*": 1, "others": 4}, "formation_energy_eV": {"reaction": "5 CH4(g) + 2 H2O(g) → CH2C(O)CHC(CH)O* + 10 H2(g)", "rev-vdW-DF2": 5.62, "r²SCAN+rVV10": 6.07, "optB88-vdW": 5.67, "RPBE": 8.54, "range": "2.92 eV, 45% of their mean size (0.45 eV without RPBE)", "signs": "agree"}, "in_rev-vdW-DF2": {"bonded": "C to 3 Co; C to 1 Co (×3); O to 2 Co (×2); C to 2 Co", "bonds_to_the_slab_Å": {"C1–Co(s)": [1.91, 2.01, 2.25], "C3–Co(s)": [1.97], "O4–Co(s)": [1.97, 2.15], "C5–Co(s)": [2.34], "C7–Co(s)": [1.99], "C8–Co(s)": [2.16, 2.25], "O11–Co(s)": [2.02, 2.08]}, "own_bonds_Å": {"C1–C3": 1.47, "C3–O4": 1.35, "C3–C5": 1.45, "C5–C7": 1.45, "C7–C8": 1.46, "C7–O11": 1.35}, "bader_charge_e": -1.7, "bader_charges_e": {"C1": -0.42, "C3": 0.52, "O4": -1.05, "C5": -0.12, "C7": 0.51, "C8": -0.26, "O11": -1.06}, "work_function_eV": {"clean": 5.21, "with_it": 4.7}, "d_band_centre_of_the_bonded_atoms_when_clean_eV": -1.39, "moment_of_the_cell_μB": {"clean": 106.89, "with_it": 105.16}, "largest_move_of_a_slab_atom_Å": 0.21, "wavenumbers_cm-1": "151 154 186 260 281 300 309 345 387 405 491 533 581 602 649 666 687 811 850 884 927 973 1024 1104 1191 1243 1264 1350 1384 2804 2846 2998 3037", "poses_and_their_eV_above_it_on_the_structures_mesh": [["C to 3 Co; C to 1 Co (×3); O to 2 Co (×2); C to 2 Co", 0.0], ["C to 3 Co; C to 1 Co (×3); O to 2 Co (×2); C to 2 Co", 0.04], ["C to 3 Co; C to 1 Co (×4); O to 1 Co; O to 2 Co", 0.16], ["C to 3 Co; C to 1 Co (×4); O to 1 Co; O to 2 Co", 0.17]], "structure_Å": "C1 0.00 0.00 1.46; H2 0.07 0.92 2.09; C3 -1.11 -0.89 1.81; O4 -1.01 -2.23 1.69; C5 -2.42 -0.28 2.01; H6 -2.43 0.74 2.39; C7 -3.71 -0.93 1.91; C8 -4.90 -0.09 1.84; H9 -4.84 0.89 2.34; H10 -5.84 -0.63 2.11; O11 -3.83 -2.26 1.71; Co(s) 1.25 -0.43 0.08; Co(s) 0.00 1.74 0.03; Co(s) -1.30 -0.28 -0.05; Co(s) -2.47 -2.66 0.18; Co(s) 0.02 -2.59 0.05; Co(s) -3.75 -0.26 0.03; Co(s) -6.22 -0.40 0.04; Co(s) -4.96 -2.60 0.06"}, "doubts": ["Some of these results are doubtful; see the notes after them."], "notes_on_the_results": {"doubts": ["It changes the cell's moment by -1.7 μB in rev-vdW-DF2, but by +0.5 in r²SCAN+rVV10, so their magnetic states may differ."]}, "run_times": ["a search for a fragment's poses with the learned potential PET-MAD (75 atoms): 540 s on 16 vCPUs (Intel Xeon).", "relaxations with a learned potential, and not DFT (75 atoms): 29 s on one shared H100.", "rev-vdW-DF2 relaxation of a slab, 6 runs (64 to 75 atoms): 82 to 305 s each on 16 vCPUs (AMD EPYC, Intel Xeon).", "rev-vdW-DF2 single point on a slab, with a search for lower electronic states, 3 runs (64 to 75 atoms): 138 to 294 s each on 16 vCPUs (Intel Xeon).", "r²SCAN+rVV10 single point on a slab, with a search for lower electronic states, 2 runs (64 to 75 atoms): 241 to 455 s each on 16 vCPUs (AMD EPYC, Intel Xeon).", "optB88-vdW single point on a slab, with a search for lower electronic states, 2 runs (64 to 75 atoms): 245 to 277 s each on 16 vCPUs (AMD EPYC, Intel Xeon).", "RPBE single point on a slab, with a search for lower electronic states, 2 runs (64 to 75 atoms): 124 to 217 s each on 16 vCPUs (AMD EPYC).", "rev-vdW-DF2 force constants of an adsorbate by finite differences in the DFT code, 2 runs (75 atoms): 664 to 1,826 s each on 16 vCPUs (AMD EPYC, Intel Xeon)."]}